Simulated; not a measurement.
{"formula": "Fe2MnGe", "space_group": "Fm-3m", "property": "phonon-limited electrical resistivity", "method": {"name": "An attempt at harmonic phonons and their coupling to each spin's electrons by linear response in PBEsol, without spin–orbit coupling", "program": "dft", "known_error": "It leaves out magnons and disorder of the spins, and in our tests it gave 0.24 to 0.79 times the measured resistivities of seven magnets that are ordered at 300 K, and Fe's current a polarisation of 21%, against 77% measured in a film (arXiv:2412.20531)."}, "notes": ["It's in PBEsol since we don't run r²SCAN's linear response on magnets.", "The remaining notes are on the crystal's structure and ground state.", "r²SCAN puts the magnetic metals Cr, Fe and Co too low in energy beside many of their compounds, so one that has been made can seem unstable, most of all where that element is among its competing phases.", "r²SCAN can give a metal moments that are too large, or that the real one lacks, and can choose the wrong order."], "caution": "Some of these results are doubtful; see the notes after them.", "values": {"resistivity_300K_microohm_cm": null}, "structure": {"cell": {"a": 5.791}, "sites": [["Fe", "8c", 0.25, 0.25, 0.25], ["Mn", "4a", 0, 0, 0], ["Ge", "4b", 0.5, 0.5, 0.5]], "relaxed_in": "r²SCAN", "starting_structure": "a calculated one from the Open Quantum Materials Database"}, "ground_state": {"method": "r²SCAN", "program": "dft", "energy_above_hull_meV_per_atom": 132, "magnetic_order": "antiferromagnetic"}, "notes_on_the_results": {"notes": ["No value is given. PBEsol loses or turns 41% of its moments, so the response would be of another state than the ground state's. Either state may be the real one.", "In PBEsol it has an imaginary harmonic phonon, of 2.0i meV at q = (0.25, 0, 0) in the reciprocal axes of the cell that it relaxes to, in another space group, as folded into the magnetic cell's zone, but the energy's curvature along that mode is only −0.06 eV/Å². That is small enough to be an error of the meshes or the functional. In that phonon, Fe has 52% of the atoms' mean square displacement, Ge 25% and Mn 23%. Of the mean square motion between Fe and its nearest neighbours (Mn and Ge), nearly all is across the bonds. There were 3 runs, in which the phonons' mesh, the k-points and the Fermi surface's mesh stood for supercells of the following widths. At 12, 36 and 81 Å, a calculated phonon was imaginary, at 1.2i meV. At 16, 32 and 95 Å, some phonons came out imaginary between the calculated wavevectors. At 20, 39 and 98 Å, a calculated phonon was imaginary, at 2.0i meV. No larger mesh was tried, by our limits on a calculation's memory and time.", "The run wasn't on the structure given, but on the one to which it relaxes again in PBEsol.", "The remaining notes are on the crystal's structure and ground state.", "In its magnetic order, a distortion strains the crystal by up to 0.2% and shifts atoms by up to 0.04 Å, which is averaged out in the structure that is given."]}, "run_times": {"this_property": ["PBEsol single point, 2 runs (8 atoms, spin-polarised): 8 s (96 k-points) and 28 s (972 k-points) on 4 vCPUs (Intel Xeon).", "PBEsol relaxation (8 atoms, 392 k-points, spin-polarised, 7 steps): 40 s on 4 vCPUs (Intel Xeon).", "PBEsol relaxation (8 atoms, 567 k-points, spin-polarised, 4 steps): 5 s on 16 vCPUs (AMD EPYC).", "PBEsol DFPT electron–phonon coupling with its ground state and Boltzmann resistivity, stopped early after an imaginary phonon, 3 runs (8 atoms, spin-polarised): from 45 min (256 k-points, 32-point q-mesh) to 2.1 h (512 k-points, 64-point q-mesh) on 60 vCPUs (Intel Xeon), summing to 4.1 h.", "Together these used 244 vCPU-hours."]}}